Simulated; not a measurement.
{"formula": "ZnSe", "space_group": "F-43m", "property": "the optical frequencies, with the atoms that move in each", "method": {"name": "lattice dynamics at Γ, starting from the crystal as relaxed in optB88-vdW", "program": "VASP 6.6.1", "run_in": "optB88-vdW", "as_run": ["VASP calculated the vibrations at Γ from displacements in optB88-vdW, for the relaxed crystal."], "in_general": "The harmonic frequencies at the zone centre of the primitive cell are calculated in the ground state's own method and magnetic order, for a metal or an insulator. They leave out the longitudinal shift, anharmonicity and the rest of the zone, so they can't show that a crystal is stable. Against 15 or more crystals' measurements, r²SCAN's and HSE06's highest frequency was typically 2 or 3% off, more if soft. Our DFT code gives the force constants, or VASP the forces on displaced atoms, from which our own scripts take them. The scripts impose the crystal's symmetry and the acoustic sum rule, and find the modes."}, "notes": ["VASP calculated the vibrations at Γ from displacements in optB88-vdW, for the relaxed crystal."], "structure": {"cell": {"a": 5.724}, "sites": [["Zn", "4a", 0, 0, 0], ["Se", "4c", 0.25, 0.25, 0.25]], "relaxed_in": "optB88-vdW", "starting_structure": "a measured one from the Crystallography Open Database"}, "values": {"lowest_optical_vibration_at_Γ_in_cm⁻¹": 198, "highest_vibration_at_Γ_without_the_longitudinal_shift_in_cm⁻¹": 198}, "notes_on_the_results": {"notes": ["Optical vibrations at Γ in cm⁻¹: 198 (×3). Its kinetic energy is 55% Zn and 45% Se. In a polar crystal these are the transverse frequencies.", "Each element's frequency in cm⁻¹, if one of its atoms moved in every primitive cell, all in step, with the other atoms held, as a root mean square over sites and directions: Zn 146 and Se 133. The root mean square of all the frequencies at Γ, with the three acoustic ones as zero, is 140 cm⁻¹."]}, "run_times": {"this_calculation": ["VASP, optB88-vdW forces in one displaced cell for Γ phonons, 2 runs (2 atoms, 8×8×8 k-mesh): 24 to 25 s each on 16 vCPUs."]}}